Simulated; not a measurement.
{"molecule": "Rh(hfac)(C2H4)", "what": "How (ethylene)(hexafluoroacetylacetonato)rhodium ionises, takes up an electron and breaks into ions, in the gas", "formula": "C7H5F6O2Rh", "ligands": {"hfac": "hexafluoroacetylacetonato", "C2H4": "ethylene"}, "about": "Each species is calculated as one molecule in vacuum, in its lowest form found. Molecules are chosen to fill series, and some have never been made.", "series": ["The ions of Rh(C2H4)X, in the gas", "The ions of Rh(hfac)L (L neutral), in the gas", "The ions of Rh(hfac)(C2H4)ₙ, in the gas", "Ions by the loss of X from Rh(C2H4)X, in the gas", "Ions by the loss of hfac from Rh(hfac)L (L neutral), in the gas", "Ions by the loss of hfac from Rh(hfac)(C2H4)ₙ, in the gas", "Ions by the loss of C2H4 from Rh(C2H4)X, in the gas", "Ions by the loss of L from Rh(hfac)L (L neutral), in the gas"], "method": {"program": "PySCF 2.15.1, with density fitting. Our own code converges most of its orbitals, by direct minimisation, moves the atoms, and does some of its sums in a faster order.", "structures": "Relaxed in ωB97X-D3(BJ) and def2-TZVP (def2-SVP on C and H past 12 atoms), with core potentials beyond Kr, and with diffuse s and p functions for an anion. Differences of its forces gave the harmonic vibrations. Hirshfeld's charges and spins rest on spherical, spin-restricted Hartree–Fock atoms in their ground configurations, with fractional fillings.", "search": "A neutral's shapes, conformers and spins were searched with the learned potential OrbMol-v2, and then with DFT. Each ion was relaxed in its likely spins, first in def2-SVP, from the neutral's structure, from forms that the potential proposed and, with up to 8 atoms, from stretched and bent ones. It's the lowest form that any start reached, even if its bonds changed. Other isomers weren't searched for, and may lie lower.", "energies": "Differences of single points on those structures, with all electrons and scalar relativity (X2C), in x2c-TZVPPall with diffuse s, p and d functions (on H, x2c-TZVPall with a diffuse s). Each electronic state is the lowest found in ωB97X-D3(BJ), and the other methods start from it. Open shells are unrestricted, and so is a singlet where that was found to lower it. The main method is ωB97M-V, whose VV10 term is added after convergence, and B2GP-PLYP is a double hybrid. Each species has the spin that is lowest in ωB97M-V, unless all three other functionals put another lower. PBE0, and r²SCAN more so, tend to spread a hole or an extra electron too widely, which makes such ions too stable. An anion counts only if it holds its electron, in ωB97M-V and at its own structure, since the energy of one that doesn't depends on the basis.", "shared_terms": "Every method's value includes the same spin–orbit shift, from two-component X2C with Boettger's screening, in a split-valence basis, with 30% exact and 70% non-collinear Slater exchange, whose spin part is scaled where a transition metal's spin would otherwise change. In tests that scaling itself lowered a state by up to 0.14 eV (2% of an ionisation energy), and which states had it isn't recorded. The shift can also miss much of a degenerate level's lowering, which matters most in small radicals of heavy metals. Adiabatic values and thresholds are for 0 K, with the same unscaled zero-point energies. Vertical ones have none. An affinity is positive where the anion lies below the neutral.", "neutrals_whose_search_was_refined_in_PBE0-D3(BJ)_in_dft": ["Rh(hfac)(C2H4)", "hfac", "Rh(hfac)", "C2H4"]}, "checks_against_measurements": ["On 24 measured vertical ionisation energies of transition metals' compounds (d⁰ and d¹⁰ halides and oxides, metallocenes and two carbonyls), ωB97M-V is off by a mean of 0.22 eV (2.3%), which passes the limit of 5% that was set beforehand, as do its trends. It had no case like this one, so this counts as unchecked.", "On 23 measured adiabatic ionisation energies of transition metals' compounds (small oxides, carbonyls, Cp compounds and three monofluorides), ωB97M-V is off by a mean of 0.22 eV (2.9%), which passes the limit of 5% that was set beforehand, as do its trends. It had no case like this one, so this counts as unchecked.", "On 36 measured adiabatic electron affinities of transition metals' compounds (mostly oxides and carbonyls, with only two halides), ωB97M-V is off by a mean of 0.20 eV (9.8%), which passes the limit of 12% that was set beforehand, as do its trends. It had no case like this one, so this counts as unchecked.", "On 14 measured vertical detachment energies (two thirds of them of metal halides' closed-shell anions), ωB97M-V is off by a mean of 0.13 eV (2.7%), but that is too few to judge. It gave no value for 1 more. Its mean signed error is -2.0%, and its largest is 0.22 eV. Its differences between related molecules are 17% off, and 5 of the 5 that are clearly not zero have the right sign. The other methods' mean errors are PBE0-D3(BJ) 11.1% on 14, r²SCAN-D4 15.0% on 14, B2GP-PLYP-D3(BJ) 5.4% on 14, CCSD(T) 1.2% on 14.", "On 16 measured thresholds of dissociative ionisation (of halomethanes, three hydrides and three carbonyls), ωB97M-V is off by a mean of 0.25 eV (2.1%), which passes the limit of 3% that was set beforehand, as do its trends. It had no case like this one, so this counts as unchecked.", "Vertical affinities and the other thresholds have no check of their own."], "check_of_the_search": "120 of these molecules, of up to 25 atoms, were drawn at random and calculated again from other starts, with twice the search. Of 63 main-group ones, 59 kept their ionisation energies and adiabatic affinity within 0.05 eV (about 0.5% of an ionisation energy), and in 1 a value changed by over 0.2 eV or only one search found the ion. Of 57 with a transition metal, 54 kept their ionisation energies and adiabatic affinity within 0.05 eV (about 0.5% of an ionisation energy), and in none a value changed by over 0.2 eV or only one search found the ion.", "check_in_a_second_code": "Psi4 1.11 repeated ωB97M-V's single points for 56 small molecules drawn at random, from its own first guess and with no search for the electronic state. Of 99 adiabatic ionisation energies and affinities, 88 agree within 0.02 eV (about 0.2% of an ionisation energy, or 1% of an affinity), and 9 differ by over 0.1 eV. In 8 of those Psi4's total energies are the higher, as they would be if it stopped in a higher state. The median difference is 0.3 meV. ", "doubts": ["Some of these results are doubtful; see the notes after them."], "ionisation": {"vertical_ionisation_energy": {"eV": {"ωB97M-V": 8.1, "PBE0-D3(BJ)": 7.99, "r²SCAN-D4": 7.91, "B2GP-PLYP-D3(BJ)": 8.24}, "agreement": "They agree on its sign, and span 0.33 eV (4% of ωB97M-V's).", "of_which_eV": {"spin–orbit": -0.03}}, "adiabatic_ionisation_energy": {"eV": {"ωB97M-V": 7.9, "PBE0-D3(BJ)": 7.83, "r²SCAN-D4": 7.81, "B2GP-PLYP-D3(BJ)": 8.07}, "agreement": "They agree on its sign, and span 0.26 eV (3% of ωB97M-V's).", "of_which_eV": {"zero-point": 0.02, "spin–orbit": -0.03}}, "the_ion's_relaxation_from_the_neutral's_structure_in_ωB97M-V_eV": -0.22, "the_orbital_that_is_emptied_in_ωB97M-V": {"percent_on": {"Rh 4d": 88, "Rh 5s": 5}, "rms_radius_Å": 1.1, "without_that_electron_it_is_a": "doublet"}}, "attachment": {"vertical_electron_affinity": {"eV": {"ωB97M-V": 1.21, "PBE0-D3(BJ)": 1.42, "r²SCAN-D4": 1.61, "B2GP-PLYP-D3(BJ)": 0.78}, "agreement": "They agree on its sign, and span 0.83 eV (69% of ωB97M-V's).", "of_which_eV": {"spin–orbit": 0.0}}, "adiabatic_electron_affinity": {"eV": {"ωB97M-V": 1.82, "PBE0-D3(BJ)": 1.88, "r²SCAN-D4": 1.99, "B2GP-PLYP-D3(BJ)": 1.99}, "agreement": "They agree on its sign, and span 0.17 eV (9% of ωB97M-V's).", "of_which_eV": {"zero-point": 0.1, "spin–orbit": 0.0}}, "anion's_vertical_detachment_energy": {"eV": {"ωB97M-V": 2.28, "PBE0-D3(BJ)": 2.3, "r²SCAN-D4": 2.42, "B2GP-PLYP-D3(BJ)": 2.52}, "agreement": "They agree on its sign, and span 0.24 eV (11% of ωB97M-V's).", "of_which_eV": {"spin–orbit": -0.03}}, "the_ion's_relaxation_from_the_neutral's_structure_in_ωB97M-V_eV": -0.51, "the_extra_electron's_orbital_in_the_relaxed_anion_in_ωB97M-V": {"percent_on": {"Rh 4d": 86, "Rh 5s": 9}, "rms_radius_Å": 1.2, "without_that_electron_it_is_a": "triplet"}}, "breaking": {"a_threshold_is": "The least energy that an electron has to bring, for two parts at rest in their lowest forms. An ion can appear later than that, since no barrier or rate of breaking is calculated, and attachment happens only at the molecule's resonances, which aren't calculated either. A negative threshold means that the step gives out energy. To break a bond into neutrals or an ion pair, an electron usually has to excite the molecule first, which can take several eV more than the energy given. Only the breaks that are listed were calculated, and another, such as one within a ligand or the loss of H2 or HX, may need less.", "breaks": [{"parts": [{"species": "Rh(C2H4)", "name": "(ethylene)rhodium", "spins": {"Rh(C2H4)": "doublet", "Rh(C2H4)⁺": "triplet", "Rh(C2H4)⁻": "singlet"}, "in_ωB97M-V_eV": {"adiabatic ionisation energy": 7.02, "adiabatic electron affinity": 0.3}}, {"species": "hfac", "name": "the neutral radical of the hexafluoroacetylacetonato ligand", "spins": {"hfac": "doublet", "hfac⁺": "singlet", "hfac⁻": "singlet"}, "in_ωB97M-V_eV": {"adiabatic ionisation energy, to hfac⁺ (rearranged)": 9.98, "adiabatic electron affinity": 4.0}, "notes": ["hfac⁺ has 1 new C–O contact at a bonding distance (1.57 Å).", "In the search's def2-SVP, the lowest form with the neutral's bonds is a triplet 0.9 eV higher, which may not be a minimum.", "In ωB97M-V the form found of hfac⁺ lies 0.07 eV above CF3C(O)CHCO and CF3⁺, so it's at best metastable, and a loose complex of those would be lower."]}], "thresholds": [{"bond dissociation energy at 0 K": "Rh(hfac)(C2H4) → Rh(C2H4) + hfac", "eV": {"ωB97M-V": 3.7, "PBE0-D3(BJ)": 3.71, "r²SCAN-D4": 3.97, "B2GP-PLYP-D3(BJ)": 3.92}, "agreement": "They agree on its sign, and span 0.27 eV (7% of ωB97M-V's).", "of_which_eV": {"zero-point": -0.16, "spin–orbit": -0.04}}, {"dissociative ionisation": "e⁻ + Rh(hfac)(C2H4) → Rh(C2H4)⁺ + hfac + 2 e⁻", "eV": {"ωB97M-V": 10.72, "PBE0-D3(BJ)": 10.8, "r²SCAN-D4": 11.13, "B2GP-PLYP-D3(BJ)": 11.12}, "agreement": "They agree on its sign, and span 0.41 eV (4% of ωB97M-V's).", "of_which_eV": {"zero-point": -0.13, "spin–orbit": -0.04}, "dissociation_energy_of_Rh(hfac)(C2H4)⁺_into_these_in_ωB97M-V_eV": 2.82}, {"dissociative ionisation": "e⁻ + Rh(hfac)(C2H4) → Rh(C2H4) + hfac⁺ (rearranged) + 2 e⁻", "eV": {"ωB97M-V": 13.68, "PBE0-D3(BJ)": 13.75, "r²SCAN-D4": 14.03, "B2GP-PLYP-D3(BJ)": 13.88}, "agreement": "They agree on its sign, and span 0.35 eV (3% of ωB97M-V's).", "of_which_eV": {"zero-point": -0.13, "spin–orbit": -0.04}, "dissociation_energy_of_Rh(hfac)(C2H4)⁺_into_these_in_ωB97M-V_eV": 5.78}, {"dissociative attachment": "e⁻ + Rh(hfac)(C2H4) → Rh(C2H4)⁻ + hfac", "eV": {"ωB97M-V": 3.4, "PBE0-D3(BJ)": 3.25, "r²SCAN-D4": 3.3, "B2GP-PLYP-D3(BJ)": 3.64}, "agreement": "They agree on its sign, and span 0.39 eV (11% of ωB97M-V's).", "of_which_eV": {"zero-point": -0.18, "spin–orbit": -0.01}, "dissociation_energy_of_Rh(hfac)(C2H4)⁻_into_these_in_ωB97M-V_eV": 5.22}, {"dissociative attachment": "e⁻ + Rh(hfac)(C2H4) → Rh(C2H4) + hfac⁻", "eV": {"ωB97M-V": -0.31, "PBE0-D3(BJ)": -0.28, "r²SCAN-D4": -0.05, "B2GP-PLYP-D3(BJ)": -0.25}, "agreement": "They leave its sign open, as one is within 0.05 eV of zero, and span 0.26 eV (84% of ωB97M-V's).", "of_which_eV": {"zero-point": -0.15, "spin–orbit": -0.04}, "dissociation_energy_of_Rh(hfac)(C2H4)⁻_into_these_in_ωB97M-V_eV": 1.52}, {"ion pair": "e⁻ + Rh(hfac)(C2H4) → Rh(C2H4)⁺ + hfac⁻ + e⁻", "eV": {"ωB97M-V": 6.72, "PBE0-D3(BJ)": 6.82, "r²SCAN-D4": 7.11, "B2GP-PLYP-D3(BJ)": 6.95}, "agreement": "They agree on its sign, and span 0.39 eV (6% of ωB97M-V's).", "of_which_eV": {"zero-point": -0.12, "spin–orbit": -0.04}}]}, {"parts": [{"species": "Rh(hfac)", "name": "(hexafluoroacetylacetonato)rhodium", "spins": {"Rh(hfac)": "triplet", "Rh(hfac)⁺": "doublet", "Rh(hfac)⁻": "doublet"}, "in_ωB97M-V_eV": {"adiabatic ionisation energy": 8.15, "adiabatic electron affinity": 1.54}}, {"species": "C2H4", "name": "ethylene", "spins": {"C2H4": "singlet", "C2H4⁺": "doublet"}, "in_ωB97M-V_eV": {"adiabatic ionisation energy": 10.23}, "notes": ["No form of C2H4⁻ was found that holds its electron and lies less than 1 eV above C2H4, in ωB97X-D3(BJ) and without zero-point energy."]}], "thresholds": [{"bond dissociation energy at 0 K": "Rh(hfac)(C2H4) → Rh(hfac) + C2H4", "eV": {"ωB97M-V": 1.67, "PBE0-D3(BJ)": 1.85, "r²SCAN-D4": 2.11, "B2GP-PLYP-D3(BJ)": 1.91}, "agreement": "They agree on its sign, and span 0.44 eV (26% of ωB97M-V's).", "of_which_eV": {"zero-point": -0.11, "spin–orbit": -0.03}}, {"dissociative ionisation": "e⁻ + Rh(hfac)(C2H4) → Rh(hfac)⁺ + C2H4 + 2 e⁻", "eV": {"ωB97M-V": 9.82, "PBE0-D3(BJ)": 9.86, "r²SCAN-D4": 9.93, "B2GP-PLYP-D3(BJ)": 10.1}, "agreement": "They agree on its sign, and span 0.28 eV (3% of ωB97M-V's).", "of_which_eV": {"zero-point": -0.08, "spin–orbit": -0.04}, "dissociation_energy_of_Rh(hfac)(C2H4)⁺_into_these_in_ωB97M-V_eV": 1.92}, {"dissociative ionisation": "e⁻ + Rh(hfac)(C2H4) → Rh(hfac) + C2H4⁺ + 2 e⁻", "eV": {"ωB97M-V": 11.9, "PBE0-D3(BJ)": 12.06, "r²SCAN-D4": 12.27, "B2GP-PLYP-D3(BJ)": 12.19}, "agreement": "They agree on its sign, and span 0.37 eV (3% of ωB97M-V's).", "of_which_eV": {"zero-point": -0.17, "spin–orbit": -0.03}, "dissociation_energy_of_Rh(hfac)(C2H4)⁺_into_these_in_ωB97M-V_eV": 4.01}, {"dissociative attachment": "e⁻ + Rh(hfac)(C2H4) → Rh(hfac)⁻ + C2H4", "eV": {"ωB97M-V": 0.13, "PBE0-D3(BJ)": 0.13, "r²SCAN-D4": 0.12, "B2GP-PLYP-D3(BJ)": 0.5}, "agreement": "They agree on its sign, and span 0.38 eV (292% of ωB97M-V's).", "of_which_eV": {"zero-point": -0.18, "spin–orbit": -0.01}, "dissociation_energy_of_Rh(hfac)(C2H4)⁻_into_these_in_ωB97M-V_eV": 1.95}, {"ion pair": "e⁻ + Rh(hfac)(C2H4) → Rh(hfac)⁻ + C2H4⁺ + e⁻", "eV": {"ωB97M-V": 10.36, "PBE0-D3(BJ)": 10.34, "r²SCAN-D4": 10.29, "B2GP-PLYP-D3(BJ)": 10.78}, "agreement": "They agree on its sign, and span 0.49 eV (5% of ωB97M-V's).", "of_which_eV": {"zero-point": -0.24, "spin–orbit": -0.01}}]}], "notes": ["In ωB97M-V the lowest dissociative ionisation here is e⁻ + Rh(hfac)(C2H4) → Rh(hfac)⁺ + C2H4 + 2 e⁻, at 9.82 eV. It's the lowest in the other methods too.", "In ωB97M-V the lowest dissociative attachment here is e⁻ + Rh(hfac)(C2H4) → Rh(C2H4) + hfac⁻, at -0.31 eV. It's the lowest in the other methods too."]}, "structures": [{"species": "Rh(hfac)(C2H4)", "spin": "singlet", "spins_relaxed": ["singlet", "triplet"], "electronic_energies_of_other_low_spins_over_this_one_eV": {"triplet": {"ωB97M-V": 0.32, "PBE0-D3(BJ)": 0.3, "r²SCAN-D4": 0.34, "B2GP-PLYP-D3(BJ)": 0.4}}, "in_ωB97X-D3(BJ)": {"parts": [{"part": "Rh", "count": 1, "Hirshfeld_charge_e": 0.35}, {"part": "hfac", "count": 1, "distances_Å": {"Rh–O": [1.969, 2.036]}, "Hirshfeld_charge_e": -0.3}, {"part": "C2H4", "count": 1, "distances_Å": {"Rh–C": [2.096, 2.096]}, "Hirshfeld_charge_e": -0.06}], "angles_degrees": {"C2H4–Rh–O": [91, 176], "O–Rh–O": [93]}, "zero_point_energy_eV": 3.346, "atoms_Å": "Rh 0.000 0.000 0.000; F -5.006 0.052 -1.646; C -3.843 0.721 -1.648; F -3.468 0.894 -2.924; F -4.062 1.931 -1.110; C -2.736 -0.014 -0.862; O -1.644 0.617 -0.891; C -3.043 -1.226 -0.232; C -2.105 -1.958 0.509; C -2.549 -3.279 1.175; F -2.426 -3.183 2.508; F -3.825 -3.593 0.900; F -1.776 -4.291 0.756; O -0.898 -1.677 0.727; H -4.054 -1.615 -0.323; C 0.795 1.938 -0.071; C 1.156 1.242 -1.230; H 1.516 2.065 0.747; H -0.025 2.665 -0.087; H 0.625 1.414 -2.172; H 2.163 0.818 -1.332"}}, {"species": "Rh(hfac)(C2H4)⁺", "spin": "doublet", "⟨S²⟩_in_ωB97M-V": 0.75, "spins_relaxed": ["doublet", "quartet"], "starts_relaxed": {"by the learned potential": 32, "by DFT": 4}, "in_ωB97X-D3(BJ)": {"parts": [{"part": "Rh", "count": 1, "Hirshfeld_charge_e": 0.72, "Hirshfeld_spin": 0.97}, {"part": "hfac", "count": 1, "distances_Å": {"Rh–O": [1.933, 1.97]}, "Hirshfeld_charge_e": 0.02, "Hirshfeld_spin": 0.03}, {"part": "C2H4", "count": 1, "distances_Å": {"Rh–C": [2.23, 2.23]}, "Hirshfeld_charge_e": 0.26, "Hirshfeld_spin": 0.01}], "angles_degrees": {"C2H4–Rh–O": [89, 177], "O–Rh–O": [94]}, "zero_point_energy_eV": 3.363, "atoms_Å": "Rh 0.000 0.000 0.000; F -2.993 -4.111 1.361; C -1.917 -3.407 1.711; F -2.103 -2.901 2.931; F -0.853 -4.211 1.724; C -1.657 -2.245 0.720; O -0.640 -1.554 1.027; C -2.506 -2.047 -0.378; C -2.317 -1.022 -1.294; C -3.297 -0.847 -2.482; F -2.610 -0.895 -3.625; F -4.225 -1.801 -2.490; F -3.893 0.343 -2.378; O -1.404 -0.120 -1.323; H -3.347 -2.724 -0.520; C 1.168 1.270 -1.413; C 0.378 2.099 -0.652; H 0.842 0.939 -2.405; H 2.221 1.102 -1.153; H 0.782 2.610 0.231; H -0.593 2.445 -1.025"}}, {"species": "Rh(hfac)(C2H4)⁻", "spin": "doublet", "⟨S²⟩_in_ωB97M-V": 0.76, "spins_relaxed": ["doublet", "quartet"], "starts_relaxed": {"by the learned potential": 28, "by DFT": 4}, "in_ωB97X-D3(BJ)": {"parts": [{"part": "Rh", "count": 1, "Hirshfeld_charge_e": 0.12, "Hirshfeld_spin": 0.92}, {"part": "hfac", "count": 1, "distances_Å": {"Rh–O": [2.162, 2.231]}, "Hirshfeld_charge_e": -0.7, "Hirshfeld_spin": 0.04}, {"part": "C2H4", "count": 1, "distances_Å": {"Rh–C": [2.047, 2.051]}, "Hirshfeld_charge_e": -0.43, "Hirshfeld_spin": 0.05}], "angles_degrees": {"C2H4–Rh–O": [118, 156], "O–Rh–O": [85]}, "zero_point_energy_eV": 3.241, "atoms_Å": "Rh 0.000 0.000 0.000; F -5.060 1.064 -2.033; C -3.838 1.588 -1.778; F -3.349 2.021 -2.957; F -4.038 2.678 -1.006; C -2.856 0.600 -1.095; O -1.713 1.067 -0.951; C -3.373 -0.657 -0.716; C -2.613 -1.629 -0.038; C -3.329 -2.943 0.363; F -3.298 -3.123 1.700; F -4.629 -2.997 -0.007; F -2.723 -4.012 -0.195; O -1.418 -1.601 0.314; H -4.416 -0.875 -0.932; C 1.450 1.436 -0.199; C 2.038 0.127 -0.141; H 1.537 2.108 0.669; H 1.409 1.968 -1.161; H 2.480 -0.333 -1.037; H 2.529 -0.182 0.797"}}], "notes_on_the_results": {"doubts": ["In ωB97M-V, Rh(C2H4)⁻ is a mixture of spins (⟨S²⟩ is 0.53, against 0.00 for a pure singlet), and no energy is corrected for that.", "The singlet of Rh(hfac) lies too close to its triplet to be sure of its spin.", "In ωB97M-V, Rh(hfac)⁻ is a mixture of spins (⟨S²⟩ is 1.36, against 0.75 for a pure doublet), and no energy is corrected for that.", "In the reference determinant of B2GP-PLYP-D3(BJ), Rh(hfac)(C2H4)⁻ at the neutral's structure is a mixture of spins (⟨S²⟩ is 1.71, against 0.75 for a pure doublet), which makes B2GP-PLYP-D3(BJ) less sure.", "In B2GP-PLYP-D3(BJ), Rh(hfac)(C2H4)⁻ at the neutral's structure slid away from the electronic state that it started in."]}, "run_times": ["ωB97X-D3(BJ) relaxations of a neutral species, with its vibrations, and its single points in four functionals and with spin–orbit coupling, and its ions at that structure, its Hartree–Fock orbitals and its dipole in small fields, in PySCF, 3 runs (14 to 21 atoms): 1,378 to 3,940 s each on 16 vCPUs (AMD EPYC).", "search over the ions' shapes, conformers and spins, with the learned potential OrbMol-v2, 5 runs (6 to 21 atoms): 25 to 116 s each on 4 vCPUs (AMD EPYC).", "ωB97X-D3(BJ) relaxations of a cation, with its vibrations, and its single points in four functionals and with spin–orbit coupling, in PySCF, 3 runs (14 to 21 atoms): 1,197 to 3,070 s each on 16 vCPUs (AMD EPYC).", "ωB97X-D3(BJ) relaxations of an anion, with its vibrations, and its single points in four functionals and with spin–orbit coupling, in PySCF, 3 runs (14 to 21 atoms): 806 to 8,771 s each on 16 vCPUs (AMD EPYC, Intel Xeon).", "search over shapes, conformers and spins, with the learned potential OrbMol-v2 (7 atoms): 22 s on 4 vCPUs (AMD EPYC).", "ωB97X-D3(BJ) relaxations of a neutral species, with its vibrations, and its single points in four functionals and with spin–orbit coupling, and its ions at that structure, its Hartree–Fock orbitals and its dipole in small fields, in PySCF, 2 runs (6 to 7 atoms): 58 to 1,003 s each on 4 vCPUs (AMD EPYC).", "ωB97X-D3(BJ) relaxations of a cation, with its vibrations, and its single points in four functionals and with spin–orbit coupling, in PySCF, 2 runs (6 to 7 atoms): 63 to 447 s each on 4 vCPUs (AMD EPYC).", "ωB97X-D3(BJ) relaxations of an anion, with its vibrations, and its single points in four functionals and with spin–orbit coupling, in PySCF (7 atoms): 612 s on 4 vCPUs (AMD EPYC).", "ωB97X-D3(BJ) relaxations of an anion, in PySCF (6 atoms): 246 s on 4 vCPUs (Intel Xeon)."]}